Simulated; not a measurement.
{"formula": "ErPtGe2", "space_group": "Immm", "property": "plasma frequency and Fermi velocity", "method": {"name": "r²SCAN", "program": "Our DFT code and BoltzTraP2 26.3.1", "known_error": "In our tests on 28 metals, its plasma frequencies missed the measured ones by 13% in the median and were mostly too high, most of all in the magnets Fe and FeSn, at 1.7 and 2.6 times the measured."}, "notes": ["BoltzTraP2 interpolated the bands from 793 irreducible k-points. The sums over the Fermi surface are at 300 K, without spin–orbit coupling. The plasma frequency is Drude's, unscreened. All electrons are taken to have one mean free path λ, which isn't calculated. Correlations that make electrons heavier are left out.", "The remaining notes are on the crystal's structure and ground state.", "Er is calculated as trivalent, with its 4f electrons held in the core, so their moment and levels are left out. Its PAW file is pslibrary's, regenerated with an added f projector that was set by agreement with VASP.", "The ground state's values with spin–orbit coupling are our DFT code's without it, plus the changes that VASP finds in r²SCAN, since our DFT code can't add it with our PAW files that hold 4f electrons in the core."], "structure": {"cell": {"a": 4.278, "b": 8.661, "c": 16.394}, "sites": [["Er", "4g", 0, 0.2363, 0], ["Er", "4i", 0, 0, 0.2001], ["Pt", "8l", 0, 0.2479, 0.3526], ["Ge", "4i", 0, 0, 0.4279], ["Ge", "4j", 0.5, 0, 0.0736], ["Ge", "8l", 0, 0.3497, 0.2024]], "relaxed_in": "r²SCAN", "starting_structure": "a measured one from the Crystallography Open Database"}, "values": {"plasma_frequency_eV": 3.43, "rms_fermi_velocity_1e5_m_per_s": 5.67, "resistivity_times_mean_free_path_1e-16_ohm_m2": 26.0, "lowest_plasma_frequency_eV": 2.39, "highest_plasma_frequency_eV": 4.23, "resistivity_times_mean_free_path_along_best_axis_1e-16_ohm_m2": 18.3, "resistivity_times_mean_free_path_along_worst_axis_1e-16_ohm_m2": 46.5}, "ground_state": {"method": "r²SCAN", "program": "our DFT code", "energy_above_hull_meV_per_atom": 21, "magnetic_order_without_4f_moments": "none"}, "notes_on_the_results": {"notes": ["The plasma frequency is 4.23 eV along a, 3.42 along c and 2.39 along b, with a root mean square of 3.43. On their own k-mesh, these sums have 0.27 states per eV and atom at the Fermi level.", "The resistivity times λ is 18.3 × 10⁻¹⁶ Ω m² along a, 25.3 along c and 46.5 along b, with a harmonic mean of 26.0."]}, "run_times": {"this_property": ["Our DFT code, r²SCAN single point with band energies, 7 runs (16 atoms, 135 k-points): from 14 s (bands at 60 k-points) to 70 s (bands at 793 k-points) on 16 vCPUs (AMD EPYC), summing to 4.7 min.", "BoltzTraP2, band interpolation and Boltzmann transport, 4 runs (16 atoms, 6 bands): from 3 s (60 irreducible k-points) to 10 s (793 irreducible k-points) on 4 vCPUs (AMD EPYC), summing to 25 s.", "Together these used 76 vCPU-minutes."]}}